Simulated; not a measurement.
{"formula": "La4GeBi2", "space_group": "I-42d", "property": "Bader charges", "method": {"name": "r²SCAN+rVV10, with Bader's analysis of the density", "program": "our DFT code", "known_error": "In our tests on over 100 crystals, our DFT code's and VASP's mean charges of an element differed by 0.01 e in the median, and by about 0.3 e at most, in perchlorates, where our DFT code's match a calculation with all the electrons."}, "notes": ["A Bader charge is not an oxidation state: in a salt it's usually smaller, and in an alloy it also counts how the atoms share the space.", "Our own script averages the atoms' charges, and gives any maximum of the density on a bond between two like atoms of a non-metal or metalloid to those atoms.", "Electrons between the atoms, as in an electride, count as an atom's unless the density has a maximum there.", "The values leave out spin–orbit coupling."], "caution": "The crystal's structure or ground state is in some doubt; see the notes after the results.", "structure": {"cell": {"a": 9.618, "c": 9.842}, "sites": [["La", "16e", 0.0688, 0.1944, 0.2953], ["Ge", "4a", 0, 0, 0], ["Bi", "8d", 0.3871, 0.25, 0.125]], "relaxed_in": "r²SCAN+rVV10", "starting_structure": "a calculated one, made by putting other elements into a structure from the Materials Project or the Crystallography Open Database and relaxing it with the learned potential PET-OMat"}, "values": {"mean_charges_e": {"La": 1.3, "Ge": -1.94, "Bi": -1.64}, "mean_basin_volumes_Å3": {"La": 26.1, "Ge": 36.7, "Bi": 43.3}}, "ground_state": {"method": "r²SCAN+rVV10", "program": "our DFT code", "energy_above_hull_meV_per_atom": 20, "magnetic_order": "ferromagnetic"}, "notes_on_the_results": {"notes": ["The remaining notes are on the crystal's structure and ground state.", "DFT often gives a metal weak moments that the real one lacks, so this one's may not be real."]}, "run_times": {"this_property": ["Our DFT code, r²SCAN+rVV10 single point with Bader charges (14 atoms, 192 k-points, spin-polarised): 78 s on 16 vCPUs (AMD EPYC)."]}}